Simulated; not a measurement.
{"formula": "Hf(SeO3)2", "space_group": "P2_1/c", "property": "electronic permittivity and Born charges", "method": {"name": "HSE06 perturbation theory, with the ions held, on the structure from r²SCAN", "program": "dft", "known_error": "In our tests of HSE06 on 19 crystals without moments, the electronic permittivity was typically 2% from the measured one, and at worst 35% too low."}, "notes": ["The indices and the reflectance, at normal incidence, hold well below the gap and above the vibrations, and the polarisability is by Clausius and Mossotti's relation. A single permittivity is a mean over directions, and the single index and the reflectance follow from the mean electronic permittivity. The principal indices are listed lowest first, and the birefringence is their spread.", "Tensors have x along a and y in the plane of a and b, and a Born tensor is that of the atom at its site's listed position, with a row for each direction of the field. An element's sites are numbered in the structure's order.", "The structure's stability wasn't tested in HSE06.", "The values leave out spin–orbit coupling.", "The remaining notes are on the crystal's structure and ground state.", "The gap in r²SCAN is typically 20 to 30% too narrow, by our tests."], "structure": {"cell": {"a": 4.967, "b": 8.664, "c": 7.013, "beta": 110.53}, "sites": [["Hf", "2a", 0, 0, 0], ["Se", "4e", 0.351, 0.1337, 0.6651], ["O", "4e", 0.106, 0.0431, 0.7436], ["O", "4e", 0.241, 0.1802, 0.16], ["O", "4e", 0.3576, 0.6428, 0.6167]], "relaxed_in": "r²SCAN", "starting_structure": "a guess, made by putting other elements into another crystal's structure, and relaxing or resizing it with learned potentials"}, "values": {"electronic_permittivity": 3.22, "refractive_index": 1.8, "principal_refractive_indices": [1.703, 1.831, 1.848], "birefringence": 0.145, "reflectance_below_the_gap": 0.081, "electronic_polarisability_Å3_per_formula_unit": 14.4, "electronic_permittivity_tensor": [[3.32, 0, 0.2], [0, 3.35, 0], [0.2, 0, 3.0]], "born_charges_e": [{"site": "Hf", "mean": 5.97, "tensor": [[6.37, -0.51, -0.24], [1.12, 6.03, 0.09], [0.94, 0.02, 5.5]]}, {"site": "Se", "mean": 3.11, "tensor": [[3.31, 0.14, 0.67], [0.01, 3.47, -0.74], [0.26, -0.88, 2.56]]}, {"site": "O1", "mean": -1.98, "tensor": [[-2.63, -0.63, 1.33], [-1.22, -1.4, 0.85], [0.81, 0.29, -1.91]]}, {"site": "O2", "mean": -2.15, "tensor": [[-1.33, -0.84, -0.26], [-1.23, -3.75, -0.7], [-0.56, -1.37, -1.37]]}, {"site": "O3", "mean": -1.97, "tensor": [[-2.54, -0.76, -1.62], [-0.69, -1.34, -0.64], [-0.98, -0.38, -2.03]]}]}, "ground_state": {"method": "r²SCAN", "program": "dft", "energy_above_hull_meV_per_atom": 0, "magnetic_order": "none"}, "run_times": {"this_property": ["HSE06 single point (18 atoms, 12 k-points): 13 s on 16 vCPUs (AMD EPYC).", "HSE06 DFPT permittivity and Born charges with their ground state (18 atoms, 12 k-points, further k-points of its own for the field's response): 82 s on 16 vCPUs (AMD EPYC).", "Together these used 25 vCPU-minutes."]}}